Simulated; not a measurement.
{"formula": "Ni2InSn", "space_group": "Pmm2", "property": "Mössbauer parameters", "of": {"nucleus": "119Sn"}, "method": {"name": "r²SCAN", "program": "dft", "known_error": "In our tests its isomer shifts missed 27 measured ones by 0.12 mm/s on average, and its splittings were typically a quarter off, and too large for tin(II)."}, "notes": ["The parameters are for atoms at rest. Velocities are for the γ ray of 23.87 keV. The splitting has the sign of eQVzz, for the excited level's tabulated quadrupole moment Q of −132 mb (Stone, IAEA, INDC(NDS)-0833, 2021). A site's number counts its element's sites in the structure's order.", "The isomer shift is against CaSnO₃ or SnO₂, from the density at the nucleus by a straight line that is fitted to the measured shifts of 27 sites. How well it ranks similar crystals hasn't been tested.", "Spin–orbit coupling is left out, which can move the gradients at and beside In and Sn. In our tests it moved some heavy elements' by next to nothing, and Bi's in Bi₂Se₃ by over half."], "structure": {"cell": {"a": 4.368, "b": 5.189, "c": 8.99}, "sites": [["Ni", "1a", 0, 0, 0], ["Ni", "1b", 0, 0.5, 0.4988], ["Ni", "2g", 0, 0.2502, 0.7494], ["Ni", "2g", 0, 0.2514, 0.2511], ["In", "1c", 0.5, 0, 0.1646], ["In", "1c", 0.5, 0, 0.8328], ["In", "1d", 0.5, 0.5, 0.6684], ["Sn", "1a", 0, 0, 0.502], ["Sn", "1b", 0, 0.5, 0.9981], ["Sn", "1d", 0.5, 0.5, 0.3338]], "relaxed_in": "r²SCAN", "starting_structure": "a calculated one from the Materials Project"}, "values": {"sites": {"Sn1": {"isomer_shift_mm_per_s": 2.01, "quadrupole_splitting_mm_per_s": -3.51, "Vzz_1e21_V_per_m2": 42.3, "asymmetry": 0.02, "Vzz_axis": "along a"}, "Sn2": {"isomer_shift_mm_per_s": 2.0, "quadrupole_splitting_mm_per_s": -3.45, "Vzz_1e21_V_per_m2": 41.7, "asymmetry": 0.02, "Vzz_axis": "along a"}, "Sn3": {"isomer_shift_mm_per_s": 1.72, "quadrupole_splitting_mm_per_s": 1.31, "Vzz_1e21_V_per_m2": -15.8, "asymmetry": 0.02, "Vzz_axis": "along a"}}, "mean_isomer_shift_mm_per_s": 1.91}, "ground_state": {"method": "r²SCAN", "program": "dft", "energy_above_hull_meV_per_atom": 30, "magnetic_order": "none"}, "notes_on_the_results": {"notes": ["By Löwdin's projections, Sn1's valence shell holds 1.55 s and 2.60 p electrons, of which the p orbital along the axis of Vzz holds 0.57 electrons, and the two across it 1.01 each on average; Sn2's valence shell holds 1.54 s and 2.59 p electrons, of which the p orbital along the axis of Vzz holds 0.57 electrons, and the two across it 1.01 each on average; Sn3's valence shell holds 1.40 s and 2.88 p electrons, of which the p orbital along the axis of Vzz holds 1.11 electrons, and the two across it 0.88 each on average. These counts move charge from anions to cations, so they compare only between sites with like neighbours, and to about 0.03 electron. In our tests such counts followed large changes of a gradient, but not always those of about 10%. In a few test crystals an s electron was worth about +3.6 mm/s of shift, and a p electron −0.4.", "The remaining notes are on the crystal's structure and ground state.", "The crystal lies 30 meV per atom above another structure of this formula, one from our own calculations in space group Pmm2 too but with its atoms arranged differently."]}, "run_times": {"this_property": ["r²SCAN single point with electric field gradients, 2 runs (12 atoms): 20 s (448 k-points) and 37 s (900 k-points) on 16 vCPUs (AMD EPYC).", "r²SCAN single point (12 atoms, 448 k-points): 31 s on 16 vCPUs (AMD EPYC).", "Together these used 23 vCPU-minutes."]}}